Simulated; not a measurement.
{"formula": "SrO2", "space_group": "I4/mmm", "property": "relaxed structure and ground state", "method": {"name": "PBE", "program": "dft", "in_general": "The crystal is relaxed with density functional theory in a plane-wave PAW code, using PBE, a GGA functional, with spin. DFT starts from a learned potential's guess (PET-MAD or PET-OMat) where that lies near the starting structure, and from the starting structure too where the guess goes far. A few collinear magnetic orders are tried wherever a moment survives, and the relaxation keeps the starting symmetry unless such an order lowers it. All this is at 0 K, for perfectly ordered crystals, without zero-point energy, spin–orbit coupling, a Hubbard U or long-range dispersion forces."}, "structure": {"cell": {"a": 3.563, "c": 6.819}, "sites": [["Sr", "2a", 0, 0, 0], ["O", "4e", 0, 0, 0.3898]], "relaxed_in": "PBE", "starting_structure": "a measured one from the Crystallography Open Database", "before_relaxation": {"space_group": "I4/mmm", "cell": {"a": 3.55, "c": 6.55}, "sites": [["Sr", "2a", 0, 0, 0], ["O", "4e", 0, 0, 0.397]]}}, "values": {"volume_Å3_per_atom": 14.43, "density_g_per_cm3": 4.59, "formation_energy_eV_per_atom": -1.873, "band_gap_eV": 2.99, "least_direct_gap_eV": 3.07, "magnetic_order": "none"}, "measured": ["Measured at an unlisted temperature: a = 3.550 Å and c = 6.550 Å (Zeitschrift für Kristallographie 92, 344, 1935; COD 1010114). Cells that old were often given in kX units, and so may be 0.2% too short. The relaxed volume is 4.9% larger. In the measured cell, the relaxed fractional coordinates put every atom within 0.05 Å of its measured place."], "notes_on_the_results": {"notes": ["Relaxed SrO₂: space group I4/mmm, 3 atoms in the primitive cell, 14.43 Å³ per atom, 4.59 g/cm³", "Neighbours: Sr has 10 O (8 at 2.63 and 2 at 2.66 Å). O has 1 O at 1.50 Å and 5 Sr (4 at 2.63 and 1 at 2.66 Å). The shortest Sr–Sr distance is 3.56 Å.", "Formation energy: −1.873 eV per atom, from fcc Sr (space group Fm-3m) and O₂ molecules.", "Magnetism: no moments survive from a start with parallel spins.", "Band gap (PBE): 2.99 eV, indirect, from the zone-boundary point k = (0, 0, 1) to a point near k = (0.01, 0, 0.58). The least direct gap is 3.07 eV, at the zone-boundary point k = (0, 0, 1). Here k is in the reciprocal axes of the conventional cell."]}, "run_times": {"this_calculation": ["PBE single point, 2 runs (3 atoms): 4 s (864 k-points) and 5 s (200 k-points, spin-polarised) on 4 vCPUs (AMD EPYC).", "PBE relaxation (3 atoms, 200 k-points, 6 steps): 5 s on 4 vCPUs (Intel Xeon).", "PBE single point with band energies, 3 runs (3 atoms, 200 k-points): from 3 s (bands at 21 k-points) to 6 s (bands at 115 k-points) on 4 vCPUs, summing to 12 s.", "Together these used 1.7 vCPU-minutes."]}}